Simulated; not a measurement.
{"formula": "Am6ReO12", "space_group": "R-3", "property": "band gap", "method": {"name": "HSE06, without phonons or spin–orbit coupling", "program": "our DFT code", "known_error": "We have no test on such magnets, and in our tests on four magnetic dioxides of actinides HSE06 missed the measured gap by 0.3 eV on average."}, "notes": ["The least direct gap is taken within one spin.", "With americium this gap may depend on the code: in our one test, of its diiodide, VASP's was 0.4 eV narrower than our DFT code's.", "HSE06 with spin–orbit coupling isn't set up here for magnets.", "Spin–orbit coupling, which is left out, splits a partly filled f shell, and may change this gap markedly.", "Coordinates of k are in the reciprocal axes of the conventional cell.", "The remaining notes are on the crystal's structure and ground state.", "Nearly all the compounds of Am from which the hull is built are copies of like elements' compounds, so a missing competing phase is likelier than usual.", "A partly filled 5f shell has several states in r²SCAN, and a calculation can end in one that is up to 0.1 eV per atom above the lowest, with another gap and another ranking of the magnetic orders. In our tests against measurement, r²SCAN bound trivalent americium too weakly, by about 0.8 eV for each Am atom, and tetravalent by 0.4. So it can make americium divalent where it really isn't.", "The ground state's moments on americium are the spins alone, without the orbital moments that spin–orbit coupling brings. In trivalent americium, the usual kind, the orbital moment cancels the spin, so americium may really have no moment.", "r²SCAN puts the filled 5f levels of americium too high and the empty ones too low, which can close a gap, and then makes its magnetic order unreliable.", "Without a U, r²SCAN can turn an insulating oxide or halide with moments into a metal.", "r²SCAN can give a metal moments that are too large, or that the real one lacks, and can choose the wrong order."], "caution": "Some of these results are doubtful; see the notes after them.", "values": {"band_gap_eV": 0.76, "gap_type": "indirect", "valence_top_at": "Γ", "conduction_bottom_at": "zone-boundary point k = (0.5, 0, 0.5)", "least_direct_gap_eV": 0.82, "least_direct_gap_at": "Γ", "band_gap_with_spin_orbit_eV": null}, "structure": {"cell": {"a": 9.988, "c": 9.592}, "sites": [["Am", "18f", 0.0482, 0.2561, 0.6538], ["Re", "3a", 0, 0, 0], ["O", "18f", 0.0345, 0.226, 0.402], ["O", "18f", 0.0419, 0.1861, 0.8942]], "relaxed_in": "r²SCAN", "starting_structure": "a guess, made by putting other elements into another crystal's structure, with its cell estimated from like compounds, by learned potentials and a fit to DFT's volumes"}, "ground_state": {"method": "r²SCAN", "program": "our DFT code", "energy_above_hull_meV_per_atom": 23, "band_gap_eV": 0.0, "magnetic_order": "ferromagnetic"}, "notes_on_the_results": {"notes": ["Both edges belong to the majority spin.", "HSE06 can hold up moments and open a false gap in a compound of a 4d or 5d metal that is really a metal, as many ruthenates and molybdates are.", "The structure was relaxed as a metal's, since r²SCAN leaves it no gap.", "The remaining notes are on the crystal's structure and ground state.", "The Re ions lie on a symmetry axis and, by a rough count from the net moment, may have their d level partly filled, and no run started from a Jahn–Teller distortion that alternates from ion to ion. So r²SCAN could have missed a gap that needs such a distortion, or an order of the orbitals or charges.", "The ground state leaves out spin–orbit coupling, which is strong on Re, and can change or remove the moments, and with them the order and any gap.", "A further run with spin–orbit coupling ended with markedly other moments than the ground state's, which may or may not be the coupling's doing."]}, "run_times": {"this_property": ["Our DFT code, HSE06 single point with band energies, 4 runs (19 atoms, 4×4×4 k-mesh, spin-polarised): from 3.9 min (bands at 4 k-points) to 11 min (bands at 5 k-points) on 16 vCPUs, summing to 28 min.", "Our DFT code, HSE06 single point with band energies (19 atoms, 4×4×4 k-mesh, bands at 5 k-points, spin-polarised): 5.7 min on 32 vCPUs (Intel Xeon).", "Our DFT code, PBEsol+U single point, 2 runs (19 atoms, 3×3×3 k-mesh, spin-polarised): 19 to 35 s each on 4 vCPUs (Intel Xeon).", "Our DFT code, PBEsol+U search for the lowest filling of the orbitals (19 atoms, 3×3×3 k-mesh, spin-polarised, light settings): 5.9 min on 4 vCPUs (Intel Xeon).", "Together these used 11 vCPU-hours."]}}